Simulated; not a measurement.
{"formula": "K2NiCrSe4", "space_group": "Fddd", "property": "relaxed structure and formation energy", "method": {"name": "r²SCAN+rVV10", "program": "dft", "known_error": "On compounds with a large volume per atom in our tests, it missed measured formation enthalpies by 0.06 eV per atom and volumes by 1.7% on average. Its competing phases and elements may have used any of our builds. Put on one zero, their energies agreed within 0.13 meV per atom in nine of ten, but about one magnetic run in fifty ended in another state."}, "notes": ["A learned potential took the relaxation's first steps, and DFT finished it. No distortion of lower symmetry was looked for, except any that an order of spins or orbitals brings, so the crystal may be unstable against one.", "The hull is built from a list of measured and predicted phases of these elements, in the same method. Most of those were relaxed by a learned potential and then loosely by DFT, which in a few left the potential's cell as it was.", "In our tests the cohesive energies of 22 transition metals missed by 0.4 eV per atom on average, and a compound carries its elements' errors in proportion.", "The states at the Fermi level are averaged over about 0.1 eV.", "Our list of phases has no other structure of this formula, so none was compared.", "Without a U, r²SCAN+rVV10 can turn an insulating sulfide or selenide with moments into a metal, as r²SCAN did GaV₄S₈ in our tests, though most such metals had no gap in HSE06 either.", "r²SCAN+rVV10 can give a metal moments that are too large, or that the real one lacks, and can choose the wrong order."], "caution": "Some of these results are doubtful; see the notes after them.", "structure": {"origin_choice": 2, "cell": {"a": 5.497, "b": 12.892, "c": 23.324}, "sites": [["K", "16g", 0.125, 0.125, 0.4454], ["Ni", "8a", 0.125, 0.125, 0.125], ["Cr", "8b", 0.125, 0.125, 0.625], ["Se", "32h", 0.1188, 0.2731, 0.9315]], "relaxed_in": "r²SCAN+rVV10", "before_relaxation": {"source": "a calculated one from the Alexandria database", "space_group": "Fddd", "origin_choice": 2, "cell": {"a": 5.457, "b": 13.399, "c": 23.712}, "sites": [["K", "16g", 0.125, 0.125, 0.4449], ["Ni", "8a", 0.125, 0.125, 0.125], ["Cr", "8b", 0.125, 0.125, 0.625], ["Se", "32h", 0.1155, 0.2766, 0.9307]]}}, "values": {"formation_energy_eV_per_atom": -0.847, "energy_above_hull_meV_per_atom": 99, "cohesive_energy_eV_per_atom": 3.51, "band_gap_eV": 0.0, "states_at_fermi_level_per_eV_per_atom": 0.39, "unenhanced_sommerfeld_coefficient_mJ_per_K2_per_mol_of_atoms": 0.92, "density_g_per_cm3": 4.06, "volume_Å3_per_atom": 25.83, "magnetic_order": "ferrimagnetic", "kind_of_order_is_decided_in_this_method": false, "net_moment_μB_per_formula_unit": 0.0, "dimensions_of_bonding": 3, "is_polar": false, "nearest_neighbours_Å": {"Cr–Se": 2.29, "Ni–Se": 2.33, "K–Se": 3.33}, "neighbours": {"K": "8 Se at 3.33 to 3.52 Å", "Ni": "4 Se at 2.33 Å and 2 Cr at 2.75 Å [NiSe₄ tetrahedron]", "Cr": "4 Se at 2.29 Å and 2 Ni at 2.75 Å [CrSe₄ tetrahedron]", "Se": "1 Cr at 2.29 Å, 1 Ni at 2.33 Å (Cr–Se–Ni 73°) and 4 K at 3.33 to 3.52 Å"}, "shortest_distances_of_other_pairs_Å": {"K–Ni": 3.87, "K–Cr": 3.87}, "lowest_mixture_of_other_formulas": [{"formula": "KCrSe2", "space_group": "R-3m", "share_of_atoms": 0.5, "formation_energy_eV_per_atom": -1.133, "structure_is_by_analogy": true}, {"formula": "K2Ni3Se4", "space_group": "Fddd", "share_of_atoms": 0.312, "formation_energy_eV_per_atom": -0.733, "structure_is_from": "the Materials Project"}, {"formula": "K2Se3", "space_group": "Cmc2_1", "share_of_atoms": 0.139, "formation_energy_eV_per_atom": -0.957, "structure_is_from": "the Materials Project"}, {"formula": "Ni3Se4", "space_group": "Fd-3m", "share_of_atoms": 0.049, "formation_energy_eV_per_atom": -0.378, "structure_is_from": "the Materials Project"}], "energy_above_that_mixture_meV_per_atom": 99}, "notes_on_the_results": {"notes": ["Another order lies about as low in the rougher runs, and the net moment is small, so the kind of order isn't decided.", "Through its 4 Se, Ni shares edges with 2 Cr. Through its 4 Se, Cr shares edges with 2 Ni. That count leaves out K.", "The formation energy is relative to bcc K, ferromagnetic fcc Ni, antiferromagnetic bcc Cr and trigonal Se."]}, "run_times": {"relaxation_and_ground_state": ["The learned potential PET-OMat, first guess at the structure, which DFT may not use (16 atoms): 12 s on 4 vCPUs (Intel Xeon).", "r²SCAN+rVV10 single point (16 atoms, 20 k-points, spin-polarised): 3.0 min on 4 vCPUs (Intel Xeon).", "r²SCAN+rVV10 relaxation, 3 runs: from 25 s (32 atoms, 24 k-points, spin-polarised, 6 steps) to 40 s (16 atoms, 160 k-points, spin-polarised, 6 steps) on 16 vCPUs, summing to 93 s.", "r²SCAN+rVV10 single point, 26 runs: from 7 s (16 atoms, 162 k-points, spin-polarised, light settings) to 2.1 min (32 atoms, 160 k-points, spin-polarised) on 16 vCPUs, summing to 21 min.", "r²SCAN+rVV10 single point with band energies, 3 runs (16 atoms, 320 k-points, spin-polarised): from 42 s (bands at 25 k-points) to 2.2 min (bands at 130 k-points) on 16 vCPUs (Intel Xeon), summing to 3.9 min.", "Together these used 7.2 vCPU-hours."]}}